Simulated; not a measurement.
{"material": "amorphous SiO₂/largely crystalline HfO₂ with an oxide layer of 75% Dy and 25% Sr", "family": "dipole layers between amorphous silica and largely crystalline hafnia", "design": {"dopant": "Dy", "codopant": "Sr", "share": 25}, "added_cations_1e14_per_cm2": {"Dy": 5.44, "Sr": 1.81}, "method": "Learned potentials made this structure. NEP89 quenched the two films, and PET-MAD relaxed them, and then, with every mass set to 25 u, melted the middle of the stack at 5000 K, held it at 3200 K for 4.5 ps, cooled it to 1400 K in 9 ps and then to 100 K, and relaxed it. r²SCAN in our DFT code at 500 eV (PAW, Γ point, dipole correction) then relaxed it for up to 12 steps, towards 0.12 eV/Å. Atoms tagged 0 stayed where the potentials put them, and those tagged 2 moved as one body. The undoped stacks' and crystalline oxides' values were calculated beforehand in our DFT code, with the same PAW files. A threshold shift is the vacuum step of a blank, which is the same stack with a layer of HfO₂, less this stack's. The learned potential is poor for open 4f shells, so it melted Y in place of Dy, and only the DFT relaxation tells the two apart. There Dy is trivalent, with its 4f electrons held in the core, so their levels are left out of the gap.", "check_against_measurements": "This method missed its check: for six elements, differences between mean shifts were 0.32 V off, where 0.25 was allowed and predicting no change gives 0.44. That supports a large change's direction, and not its size. The other quantities are unchecked. Measured with Dy alone, in other stacks: about −0.25 V from a 1 nm cap, of which an unknown share reached the interface (Van Elshocht et al., Journal of Vacuum Science and Technology B 27, 209, 2009). Measured with Sr alone, in other stacks: the most negative of five caps of unknown dose (Kirsch et al., Applied Physics Letters, 2008), whose shifts were 0.25 to 0.6 V in size (Sivasubramani et al., VLSI Symposium 2007).", "limits": "There is no silicon channel, gate metal or fixed charge, and the layer was put at the interface by hand. The potentials have no explicit long-range electrostatics. PET-MAD's energies favour large dipoles more than r²SCAN's do, so it probably exaggerates differences between layers. The slab's free faces can set its gap. The melt's height is fixed by an assumed volume for each oxide, which the added thickness mostly repeats.", "note": "This is one small glass. Its step scatters from glass to glass by 0.6 to 1.2 V, depending on the layer, so only the mean of many is a prediction. A state's shares are as our DFT code divides it among the atoms, and another division would give other shares.", "caution": "Some of these results are doubtful; see the notes after them.", "zero_of_the_shifts": "The blank only adds HfO₂ to HfO₂, which should shift nothing, yet its vacuum step lies 0.26 ± 0.05 V from that of the stack with no layer, for an unknown cause. So the zero of these shifts is unsure by about that much, and those from the blank were mostly more negative than the measured ones.", "threshold_shift_of_all_cells_V": {"mean": -0.654, "standard_error": 0.077, "cells": 128, "mean_from_the_stack_with_no_layer": -0.39}, "r2SCAN": {"vacuum_step_hafnia_less_silica_eV": -1.842, "slab_gap_eV": 3.52, "highest_filled_state_shares": {"O": 0.93, "Si": 0.01, "Hf": 0.0, "Dy": 0.04, "Sr": 0.02}, "lowest_empty_state_shares": {"O": 0.4, "Si": 0.0, "Hf": 0.6, "Dy": 0.0, "Sr": 0.0}, "threshold_shift_V": 0.254, "largest_force_left_eV_per_angstrom": 0.241, "dopants": {"Dy": {"effective_coordination_number": 4.94, "oxygen_bond_angstrom": 2.259, "share_of_its_oxygens_on_Si": 0.57, "share_of_its_oxygens_on_Hf": 0.39}, "Sr": {"effective_coordination_number": 4.84, "oxygen_bond_angstrom": 2.555, "share_of_its_oxygens_on_Si": 0.36, "share_of_its_oxygens_on_Hf": 0.55}}, "Si_O_Si_bridges": 42, "oxygens_on_one_Si": 12, "O_O_bonds": 0}, "structure_from_the_learned_potentials": {"cell_angstrom": [10.5, 10.5, 29.0], "elements": "O Si O O Si O O O O O O O Si Si O O Si Si O O Si O O O O O O Si Si O Si Si O Si Si Si O Si O O O Si Si O O O O O Si Si O O Si Si O O O O O O Si O O O O Si O O O O Si O O O O Hf O O Hf O O O O O O O Hf O O O O O O Hf O O O O Hf O O O Hf Hf O O Hf Hf O O O O O O O O Hf O Hf O Hf Hf O Hf O Hf O Hf O Hf Hf O Hf O O Hf O Hf Hf O O Hf O Hf Dy Sr O O O O Dy O O O O Sr Dy O Dy O Dy Dy O", "tags": "1110101000100111000001001001111110110001010111110001001000010100101100101222221122111122212121221122121111222111111212221222212121112121222112111111111111111111111", "positions_angstrom": [[0.681, 5.47, 11.657], [10.336, 9.279, 11.169], [6.484, 10.176, 12.577], [10.174, 3.996, 5.124], [7.808, 2.785, 10.977], [6.128, 1.006, 5.602], [3.812, 2.583, 9.719], [4.032, 7.667, 8.225], [0.287, 7.834, 7.44], [8.171, 8.088, 7.79], [6.633, 2.264, 12.059], [9.475, 1.37, 5.515], [5.433, 10.312, 6.496], [3.693, 4.12, 9.415], [9.782, 8.72, 9.767], [4.266, 0.978, 12.442], [9.619, 8.668, 8.19], [2.504, 10.096, 6.758], [2.319, 4.42, 5.502], [2.261, 8.677, 5.956], [0.765, 8.012, 5.896], [6.904, 6.782, 9.88], [1.303, 0.606, 6.385], [10.314, 9.224, 5.285], [8.121, 5.48, 14.008], [5.412, 8.695, 6.179], [7.575, 3.194, 5.426], [1.469, 6.932, 11.55], [2.266, 6.67, 14.37], [4.898, 5.062, 9.982], [7.078, 6.535, 13.415], [5.726, 0.906, 11.786], [10.294, 4.069, 9.654], [4.936, 7.294, 6.921], [6.314, 5.452, 10.617], [1.033, 4.165, 10.699], [6.409, 2.52, 7.728], [6.594, 1.3, 8.79], [6.242, 6.45, 7.368], [2.364, 4.775, 10.039], [8.523, 5.543, 8.348], [7.918, 9.533, 13.046], [10.264, 0.127, 6.169], [5.674, 0.882, 10.151], [1.345, 2.704, 11.301], [0.927, 10.462, 11.152], [6.264, 5.768, 12.198], [7.728, 7.933, 12.949], [9.132, 2.937, 5.832], [0.816, 5.0, 5.756], [6.099, 10.469, 7.979], [2.052, 7.502, 10.101], [6.217, 2.586, 6.103], [9.75, 4.507, 8.222], [0.316, 7.998, 12.001], [9.269, 3.171, 7.437], [0.504, 5.069, 7.354], [4.152, 6.164, 6.045], [0.719, 6.55, 5.192], [3.834, 9.349, 10.465], [3.755, 4.588, 6.275], [2.544, 6.918, 12.762], [2.544, 9.824, 8.35], [3.454, 4.271, 7.839], [9.087, 10.01, 11.971], [7.463, 6.754, 8.361], [7.308, 4.197, 10.397], [7.92, 1.741, 9.686], [3.888, 0.28, 6.355], [4.923, 3.544, 5.777], [3.148, 8.508, 9.331], [9.679, 10.195, 7.632], [3.987, 4.24, 20.13], [2.705, 2.531, 21.856], [10.48, 2.523, 22.05], [4.11, 7.772, 22.346], [2.738, 0.774, 23.807], [7.989, 0.775, 23.807], [0.128, 4.412, 18.32], [1.467, 4.274, 19.953], [10.473, 6.019, 22.055], [7.983, 4.274, 23.822], [9.173, 5.85, 18.01], [8.777, 9.832, 17.983], [3.118, 7.868, 15.167], [1.255, 0.857, 20.168], [9.356, 4.27, 22.346], [2.734, 4.271, 23.816], [0.299, 0.768, 23.866], [3.175, 5.387, 14.886], [2.697, 6.017, 21.859], [5.522, 4.548, 16.449], [7.947, 6.017, 21.86], [8.165, 6.063, 19.679], [7.956, 2.533, 21.86], [10.48, 9.518, 22.047], [5.28, 8.143, 16.644], [3.572, 7.811, 20.139], [1.447, 2.522, 23.438], [7.986, 7.77, 23.811], [9.227, 4.246, 20.176], [5.545, 7.777, 23.876], [5.184, 4.064, 18.351], [10.379, 0.659, 18.55], [0.811, 2.578, 14.174], [6.052, 9.932, 19.004], [4.11, 4.274, 22.346], [6.698, 2.525, 23.443], [5.226, 9.522, 22.054], [6.756, 7.503, 19.38], [8.839, 0.758, 20.18], [1.086, 2.406, 18.281], [0.096, 0.674, 16.538], [3.698, 2.636, 18.017], [3.644, 9.631, 18.192], [0.295, 7.771, 23.871], [4.611, 6.308, 15.917], [5.549, 0.774, 23.868], [9.361, 7.768, 22.343], [5.542, 4.274, 23.875], [7.88, 9.373, 19.663], [4.115, 0.775, 22.342], [2.734, 7.77, 23.813], [6.693, 6.023, 23.446], [5.231, 2.526, 22.053], [7.876, 2.678, 19.679], [5.223, 6.025, 22.06], [2.444, 9.737, 19.805], [2.704, 9.521, 21.858], [5.03, 8.161, 18.584], [2.727, 5.88, 19.68], [6.186, 2.229, 18.63], [1.446, 9.518, 23.438], [0.893, 9.342, 18.675], [7.956, 9.521, 21.859], [2.48, 2.496, 19.761], [0.292, 4.269, 23.872], [9.366, 0.77, 22.341], [6.696, 9.522, 23.44], [3.827, 0.854, 20.138], [9.011, 2.402, 18.129], [1.442, 6.018, 23.442], [9.149, 7.804, 20.237], [4.819, 0.827, 17.831], [10.007, 4.382, 14.535], [0.081, 7.788, 16.952], [1.339, 6.162, 18.337], [4.254, 6.091, 18.183], [0.726, 6.514, 14.796], [8.458, 2.786, 15.024], [2.98, 0.872, 10.604], [6.048, 0.494, 16.288], [5.872, 6.745, 14.476], [8.392, 10.086, 14.452], [6.788, 4.539, 19.459], [6.457, 3.629, 14.257], [4.548, 9.71, 15.104], [9.086, 2.921, 11.905], [1.668, 2.134, 16.1], [0.502, 4.114, 16.436], [8.331, 0.971, 16.12], [10.495, 1.522, 12.552], [3.458, 0.712, 16.081]]}, "structure_after_r2SCAN": {"cell_angstrom": [10.5, 10.5, 29.0], "elements": "O Si O O Si O O O O O O O Si Si O O Si Si O O Si O O O O O O Si Si O Si Si O Si Si Si O Si O O O Si Si O O O O O Si Si O O Si Si O O O O O O Si O O O O Si O O O O Si O O O O Hf O O Hf O O O O O O O Hf O O O O O O Hf O O O O Hf O O O Hf Hf O O Hf Hf O O O O O O O O Hf O Hf O Hf Hf O Hf O Hf O Hf O Hf Hf O Hf O O Hf O Hf Hf O O Hf O Hf Dy Sr O O O O Dy O O O O Sr Dy O Dy O Dy Dy O", "tags": "1110101000100111000001001001111110110001010111110001001000010100101100101222221122111122212121221122121111222111111212221222212121112121222112111111111111111111111", "positions_angstrom": [[0.745, 5.458, 11.722], [10.405, 9.355, 11.169], [6.603, 10.137, 12.685], [10.174, 3.996, 5.124], [7.871, 2.767, 10.871], [6.128, 1.006, 5.602], [3.883, 2.595, 9.762], [4.032, 7.667, 8.225], [0.287, 7.834, 7.44], [8.171, 8.088, 7.79], [6.779, 2.19, 12.027], [9.475, 1.37, 5.515], [5.433, 10.312, 6.496], [3.705, 4.126, 9.416], [9.812, 8.808, 9.769], [4.425, 0.864, 12.52], [9.619, 8.668, 8.19], [2.504, 10.096, 6.758], [2.319, 4.42, 5.502], [2.261, 8.677, 5.956], [0.765, 8.012, 5.896], [6.915, 6.756, 9.884], [1.303, 0.606, 6.385], [10.314, 9.224, 5.285], [8.35, 5.548, 13.915], [5.412, 8.695, 6.179], [7.575, 3.194, 5.426], [1.517, 6.95, 11.436], [2.508, 6.993, 14.126], [4.871, 5.103, 10.001], [7.302, 6.547, 13.224], [5.869, 0.841, 11.794], [10.316, 4.161, 9.656], [4.936, 7.294, 6.921], [6.331, 5.396, 10.565], [1.057, 4.156, 10.687], [6.409, 2.52, 7.728], [6.594, 1.3, 8.79], [6.242, 6.45, 7.368], [2.379, 4.79, 10.043], [8.523, 5.543, 8.348], [8.069, 9.415, 13.013], [10.264, 0.127, 6.169], [5.716, 0.826, 10.18], [1.363, 2.676, 11.206], [0.991, 10.53, 11.227], [6.443, 5.605, 12.167], [7.978, 7.86, 12.555], [9.132, 2.937, 5.832], [0.816, 5.0, 5.756], [6.099, 10.469, 7.979], [2.004, 7.486, 9.96], [6.217, 2.586, 6.103], [9.75, 4.507, 8.222], [0.389, 8.02, 11.93], [9.269, 3.171, 7.437], [0.504, 5.069, 7.354], [4.152, 6.164, 6.045], [0.719, 6.55, 5.192], [3.79, 9.334, 10.479], [3.755, 4.588, 6.275], [2.726, 6.982, 12.501], [2.544, 9.824, 8.35], [3.454, 4.271, 7.839], [9.175, 10.097, 12.006], [7.463, 6.754, 8.361], [7.216, 4.087, 10.231], [7.957, 1.674, 9.633], [3.888, 0.28, 6.355], [4.923, 3.544, 5.777], [3.134, 8.516, 9.302], [9.679, 10.195, 7.632], [4.186, 4.685, 19.762], [2.888, 2.982, 21.479], [10.662, 2.974, 21.674], [4.292, 8.223, 21.969], [2.92, 1.225, 23.43], [8.172, 1.226, 23.43], [0.349, 4.888, 17.952], [1.687, 4.729, 19.576], [10.656, 6.47, 21.678], [8.166, 4.724, 23.445], [9.376, 6.3, 17.651], [9.042, 10.185, 17.651], [3.38, 8.254, 14.739], [1.476, 1.295, 19.796], [9.539, 4.72, 21.969], [2.916, 4.722, 23.44], [0.482, 1.219, 23.489], [3.358, 5.736, 14.762], [2.88, 6.468, 21.482], [5.798, 4.926, 16.13], [8.13, 6.468, 21.484], [8.354, 6.498, 19.306], [8.139, 2.984, 21.484], [10.663, 9.968, 21.67], [5.492, 8.586, 16.262], [3.787, 8.26, 19.764], [1.63, 2.973, 23.062], [8.169, 8.221, 23.435], [9.439, 4.669, 19.779], [5.728, 8.228, 23.499], [5.388, 4.471, 18.011], [10.615, 1.083, 18.202], [1.184, 3.014, 13.855], [6.299, 10.376, 18.541], [4.292, 4.724, 21.969], [6.881, 2.976, 23.066], [5.409, 9.973, 21.677], [6.969, 7.949, 18.983], [9.054, 1.189, 19.813], [1.253, 2.856, 17.939], [0.403, 1.0, 16.189], [3.885, 3.05, 17.623], [3.867, 10.096, 17.818], [0.478, 8.222, 23.494], [4.871, 6.688, 15.624], [5.732, 1.224, 23.492], [9.544, 8.219, 21.966], [5.725, 4.724, 23.498], [8.078, 9.797, 19.307], [4.298, 1.226, 21.965], [2.917, 8.221, 23.436], [6.876, 6.474, 23.069], [5.413, 2.977, 21.676], [8.09, 3.098, 19.269], [5.406, 6.476, 21.683], [2.679, 10.173, 19.429], [2.887, 9.972, 21.481], [5.241, 8.62, 18.184], [2.94, 6.333, 19.294], [6.368, 2.66, 18.281], [1.629, 9.969, 23.061], [1.117, 9.755, 18.345], [8.139, 9.972, 21.482], [2.687, 2.936, 19.386], [0.475, 4.72, 23.495], [9.549, 1.221, 21.964], [6.879, 9.973, 23.063], [4.037, 1.308, 19.79], [9.159, 2.727, 17.707], [1.625, 6.468, 23.066], [9.347, 8.236, 19.874], [5.052, 1.267, 17.373], [10.456, 4.834, 14.083], [0.199, 8.259, 16.601], [1.564, 6.604, 17.938], [4.485, 6.525, 17.821], [0.956, 6.886, 14.53], [8.975, 2.537, 14.385], [3.007, 0.882, 10.669], [6.305, 1.077, 15.811], [6.162, 7.059, 14.217], [8.524, 9.721, 14.51], [7.004, 4.968, 19.079], [6.852, 3.579, 14.193], [4.735, 10.114, 14.596], [9.173, 3.051, 11.703], [1.929, 2.545, 15.785], [0.659, 4.505, 16.077], [8.588, 1.008, 15.784], [10.467, 1.715, 12.67], [3.716, 1.122, 15.688]]}, "notes_on_the_results": {"known_limit": "Where our DFT code holds a lanthanide's 4f shell in the core, it uses pslibrary's PAW files with an added f projector. That projector was set by agreement with VASP, so a repeat in VASP isn't wholly independent. "}, "run_times": ["melt and quench of 2 cells with the learned potential PET-MAD, 64 runs (163 atoms): 3,008 to 5,317 s each on 4 vCPUs (AMD EPYC, Intel Xeon).", "r²SCAN relaxation in our DFT code, 128 runs (163 atoms): 132 to 800 s each on 16 vCPUs (AMD EPYC, Intel Xeon).", "HSE06 single point in our DFT code, 4 runs (163 atoms): 485 to 1,202 s each on 16 vCPUs (AMD EPYC, Intel Xeon)."]}